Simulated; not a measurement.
{"formula": "FeSi2", "space_group": "P4/mmm", "property": "magnetic ordering temperature, exchange couplings and magnons", "method": {"name": "r²SCAN linear response, with a classical Monte Carlo", "program": "The DFT code and UppASD 6.0.2"}, "notes": ["The spins are turned slightly, with all the electrons free to relax, and the energy is mapped on E = −Σ J e·e over pairs of unit vectors, so a positive J favours parallel spins.", "The Curie–Weiss temperature is much rougher than an ordering temperature, and can have the wrong sign where couplings compete.", "A coupling's neighbours are the number of such pairs that an atom of its first site has, on average.", "The remaining notes are on the crystal's structure and ground state.", "A real form can lie above another if it is made at high pressure or temperature. DFT can also misrank two forms, as r²SCAN puts rutile above anatase, and hcp Co above bcc.", "r²SCAN puts the magnetic metals Cr, Fe and Co too low in energy beside many of their compounds, so one that has been made can seem unstable, most of all where that element is among its competing phases."], "caution": "Some of these results are doubtful; see the notes after them.", "structure": {"cell": {"a": 2.684, "c": 5.102}, "sites": [["Fe", "1a", 0, 0, 0], ["Si", "2h", 0.5, 0.5, 0.2708]], "relaxed_in": "r²SCAN", "starting_structure": "a calculated one from the Materials Project"}, "values": {"curie_temperature_K": 19, "mean_field_temperature_K": 21, "curie_weiss_temperature_K": 21, "model_keeps_the_order": true, "magnon_bandwidth_meV": 133, "mean_spins_with_what_they_induce_μB": {"Fe": 0.15}, "chief_couplings": [{"pair": "Fe–Fe", "distance_Å": 2.68, "neighbours": 4, "J_meV": -0.27}, {"pair": "Fe–Fe", "distance_Å": 3.8, "neighbours": 4, "J_meV": -0.23}, {"pair": "Fe–Fe", "distance_Å": 5.1, "neighbours": 2, "J_meV": 1.0}, {"pair": "Fe–Fe", "distance_Å": 5.37, "neighbours": 4, "J_meV": 0.16}, {"pair": "Fe–Fe", "distance_Å": 5.76, "neighbours": 8, "J_meV": 0.23}, {"pair": "Fe–Fe", "distance_Å": 7.41, "neighbours": 8, "J_meV": 0.07}, {"pair": "Fe–Fe", "distance_Å": 10.2, "neighbours": 2, "J_meV": 0.18}]}, "ground_state": {"method": "r²SCAN", "program": "dft", "energy_above_hull_meV_per_atom": 71, "magnetic_order": "ferromagnetic", "kind_of_order_is_decided_in_this_method": false}, "notes_on_the_results": {"notes": ["No d or f shell in it has a moment of over 0.25 μB, so the model takes the atoms with the largest moments for its spins. Such moments needn't act as rigid spins, so its temperatures may be far off.", "In this calculation it is a metal.", "All of one atom's couplings add up to: Fe +5.50 meV. The model fades them out between 12 and 24 Å, and each sum is of the faded ones, though the chief couplings are given whole. Couplings that aren't listed change these sums markedly.", "In the model this order is stable against every small turn, so no spiral, canting or other order lies lower.", "Moments this small change their size as they turn, which the model leaves out, so the temperatures may be wrong by a factor of two or more. Couplings that oppose this order cancel 32% of those that favour it. The Monte Carlo's figure is sensitive to errors in that share.", "The magnons are from linear spin-wave theory without anisotropy, and the stiffness D of ħω = Dq² is 790 meV Å², the geometric mean of three principal values that run from 540 to 1700. That is an exchange stiffness A of 1.3 pJ/m. But the long waves depend too much on distant couplings for that to be given as a value. The higher magnons would be broadened by the electrons' spin flips. The model holds these small moments at a fixed size, so its magnons may be far off.", "The response is on a k-mesh of 2,744 points, with a smearing of 0.1 eV.", "A metal's distant couplings converge slowly. In our test on 142 metals of up to 16 atoms, by the force theorem, a k-mesh 1.5 times as fine, with the couplings faded out by 36 Å, changed the mean-field temperature by a median 1%. It changed those stiffnesses and magnon speeds that we would give as values by a median 3%, and one in ten by over 14%, and it reversed the order's stability against small turns in 9 of the metals.", "The remaining notes are on the crystal's structure and ground state.", "The crystal lies 71 meV per atom above another structure of this formula, a measured one (COD 2106045) in space group Cmce.", "The magnetic order is undecided, since the lowest states are too close to rank with confidence. DFT often gives a metal weak moments that the real one lacks, so this one's may not be real."]}, "run_times": {"this_property": ["r²SCAN single point (3 atoms, 384 k-points, spin-polarised, light settings): 6 s on 4 vCPUs (Intel Xeon).", "r²SCAN single point with exchange couplings (3 atoms, 2,744 k-points, spin-polarised): 2.0 min on 4 vCPUs (Intel Xeon).", "UppASD, classical Heisenberg Monte Carlo temperature scan with the model's ground state and spin waves (1 spin and 788 couplings per cell, supercells of some thousands of spins): 3.8 min on 4 vCPUs (AMD EPYC).", "Together these used 23 vCPU-minutes."]}}